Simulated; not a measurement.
{"formula": "RbTiVS4", "space_group": "Cm", "property": "refractive index and optical absorption", "method": {"name": "r²SCAN by independent particles, moved to HSE06's gap, without excitons, local fields, phonons or spin–orbit coupling", "program": "dft", "known_error": "We have no test on magnets, and in our tests on 54 other crystals with direct gaps over 1.2 eV, it missed the refractive index measured below the gap by 3% on average."}, "notes": ["HSE06 can open a false gap in a magnetic chalcogenide, pnictide or intermetallic compound of V, Cr, Fe, Co or Ni that is really a metal, or make a real gap far too wide: in one of our tests three times the measured one.", "The onsets share the error of HSE06's gap. In our tests on 44 magnetic insulators of 3d metals, HSE06 missed the measured gap, mostly an edge of absorption, by 0.7 eV on average, and was usually too wide.", "The remaining notes are on the crystal's structure and ground state.", "r²SCAN can choose the wrong magnetic order, or give one to a crystal that really has none."], "caution": "Some of these results are doubtful; see the notes after them.", "values": {"refractive_index_at_long_wavelengths": 3.11, "electronic_permittivity": 9.67, "refractive_index_at_589_nm": 2.15, "refractive_index_at_589_nm_by_polarisation": {"at 3° from c": 2.46, "along b": 1.95, "nearly perpendicular to the bc plane": 2.51}, "birefringence_at_long_wavelengths": 1.222, "birefringence_at_589_nm": 0.561, "abbe_number": null, "onset_of_direct_absorption_at_1_per_μm_eV": 1.14, "onset_above_band_gap_eV": 0.01, "onset_of_direct_absorption_at_10_per_μm_eV": 1.16, "direct_absorption_at_589_nm_per_μm": 29, "efficiency_of_an_ideal_solar_cell_0.5_μm_thick_by_direct_absorption_percent": 33.1}, "structure": {"cell": {"a": 16.081, "b": 3.496, "c": 5.957, "beta": 97.03}, "sites": [["Rb", "2a", 0, 0, 0], ["Ti", "2a", 0.2498, 0, 0.4064], ["V", "2a", 0.7481, 0, 0.8889], ["S", "2a", 0.1599, 0, 0.6974], ["S", "2a", 0.3335, 0, 0.0848], ["S", "2a", 0.6638, 0, 0.2039], ["S", "2a", 0.8384, 0, 0.5855]], "relaxed_in": "r²SCAN", "starting_structure": "a calculated one, made by putting other elements into a structure from the Materials Project or the Crystallography Open Database and relaxing it with the learned potential PET-OMat"}, "ground_state": {"method": "r²SCAN", "program": "dft", "energy_above_hull_meV_per_atom": 17, "magnetic_order": "antiferromagnetic"}, "notes_on_the_results": {"notes": ["Every transition is moved up by 0.67 eV, which makes the least direct gap 1.14 eV, as in HSE06. That is also its band gap, to within 0.02 eV.", "The transition across r²SCAN's least direct gap is weak: its Kane energy 2|p|²/m is 0.26 eV, as a mean over polarisations. No transition at that point up to 3.0 eV higher has a mean Kane energy of 1 eV. But absorption is strong just above that gap, so the transition across the least direct gap doesn't describe the edge.", "Some polarisation reaches 1 per μm at 1.14 eV, and at 2.21 eV all of them do, a spread of 1.07 eV. The first polarisation lies along c and the last perpendicular to the bc plane, 90° apart.", "Up to 8 eV, the mean ε₂, smoothed by 0.1 eV, has 5 peaks, of which the lowest in energy and the most prominent are 11 at 1.3 eV, 7.7 at 2.0 eV, 5.4 at 3.3 eV and 8.6 at 4.9 eV.", "Light of 589 nm lies above the direct gap, so the index there is the real part of a complex one, which we haven't tested and which can change fast with the wavelength. The mean index doesn't rise from 656 nm to 486, where it is 3.34 and 2.34, so it has no Abbe number.", "Sunlight (AM1.5G) offers 43.3 mA/cm² above the band gap of 1.13 eV, of which a film 500 nm thick on a mirror, with no reflection at its front, absorbs 42.8. With only the radiative loss of a perfect absorber with that gap, a film's efficiency would be 33.1%. That is as uncertain as the absorption near the edge.", "The shift exceeds the gap that it corrects, so the strength of the absorption near the edge is uncertain. Where that absorption is strong, the index is uncertain too, even at long wavelengths. In a magnet one shift for all transitions is crude, and those within an ion's own shell, which colour many such crystals, are missing.", "The remaining notes are on the crystal's structure and ground state.", "Without a U, the gap in r²SCAN of a compound with moments on an open d shell can be several times too narrow."]}, "run_times": {"this_property": ["HSE06 single point with band energies (14 atoms, 24 k-points, bands at 9 k-points, spin-polarised): 80 s on 16 vCPUs (Intel Xeon).", "r²SCAN single point with independent-particle optics (14 atoms, 270 k-points, 140 bands, k·p interpolation between the k-points, spin-polarised): 3.0 min on 16 vCPUs (Intel Xeon).", "r²SCAN single point with independent-particle optics (14 atoms, 270 k-points, 1 k-point for the optics, 38 empty bands, spin-polarised): 1.8 min on 16 vCPUs (Intel Xeon).", "Together these used 98 vCPU-minutes."]}}